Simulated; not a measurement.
{"formula": "TaNiP", "space_group": "Pnma", "property": "surface energy and work function", "of": {"face": "(0 0 1)", "termination": "Ni, with P at 0.37 Å beneath it as cut"}, "method": {"name": "r²SCAN on a slab", "program": "dft", "known_error": "In our r²SCAN tests, work functions were 0.2 eV too low on average and up to 0.7 (37 faces of 16 crystals), and five elements' mean surface energies within 21% of measurement; compounds' are untested."}, "notes": ["The slab has no spin, so any moment that Ni would take up at the face is left out.", "The surface stress is rough: in our test on one face of a metal, it went from 0.8 to 1.9 N/m with the mesh and the thickness.", "The slab is bare and stoichiometric. A learned potential (PET-OMat) chose its cut and starting positions, from which r²SCAN relaxed it. A reconstruction may have been missed, and no other thickness was tried.", "The values leave out spin–orbit coupling."], "structure": {"cell": {"a": 6.085, "b": 3.559, "c": 7.059}, "sites": [["Ta", "4c", 0.021, 0.25, 0.1656], ["Ni", "4c", 0.1512, 0.25, 0.5698], ["P", "4c", 0.2841, 0.25, 0.8777]], "relaxed_in": "r²SCAN", "starting_structure": "a calculated one from the Materials Project", "slab": {"atoms": 24, "thickness_A": 14.1, "surface_cell": {"a": 3.56, "b": 6.09, "gamma": 90.0}}}, "values": {"surface_energy_J_per_m2": 2.28, "work_function_eV": 4.67, "tensile_surface_stress_averaged_over_directions_N_per_m": 3.0, "outer_atoms_move_out_from_slab_middle_A": {"Ni": -0.15}}, "ground_state": {"method": "r²SCAN", "program": "dft", "energy_above_hull_meV_per_atom": 0, "magnetic_order": "none"}, "notes_on_the_results": {"notes": ["The cut breaks 18.5 Ni–P (2.27 Å), 18.5 Ta–Ni (2.80 to 2.96 Å), 9.2 Ni–Ni (2.74 Å), 9.2 Ta–P (2.59 Å) and 9.2 Ta–Ta (2.95 Å) bonds per nm², for the two new faces together.", "Another cut of this face gives 2.27 J/m²."]}, "run_times": {"this_property": ["The learned potential PET-OMat, first guess at the structure, which DFT may not use (12 atoms): 9 s on 4 vCPUs (AMD EPYC).", "The learned potential PET-OMat, screening and relaxations of candidate slabs, 3 runs (at most 112 atoms): from 44 s (1 face) to 3.2 min (14 faces) on 16 vCPUs (AMD EPYC), summing to 4.9 min.", "r²SCAN relaxation in a fixed cell, 4 runs (cell with vacuum): from 24 s (24 atoms, 66 k-points, 6 steps) to 2.0 min (60 atoms, 24 k-points, 7 steps) on 16 vCPUs (AMD EPYC), summing to 3.3 min.", "r²SCAN single point, 7 runs: from 16 s (12 atoms, 1,440 k-points) to 82 s (60 atoms, 48 k-points, cell with vacuum) on 16 vCPUs (AMD EPYC), summing to 3.8 min.", "Together these used 3.2 vCPU-hours.", "These runs were for 4 cuts of its faces together."]}}